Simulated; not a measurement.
{"material": "amorphous B₆₉Al₃₁ oxide", "family": "silicate glasses and oxynitrides", "design": {"base": "B", "second": "Al", "second_percent": 31, "third": null, "third_percent": 0, "fourth": null, "fourth_percent": 0, "nitrogen": 0}, "nominal_atomic_percent": {"Al": 12.4, "B": 27.6, "O": 60.0}, "method": "The learned potential PET-MAD-S 1.6 cooled 6 melts of about 100 atoms (starting temperature 3000 to 3600 K) at 82 to 98 K/ps, with its pressure corrected to DFT's, to 45% of their starting temperature, and then to 300 K in a few ps. r²SCAN+rVV10 then relaxed each glass's atoms and volume at 0 K. Springs kept the hot anions from pairing. So fast a quench leaves more disorder than a real glass has, and the composition may really crystallise or unmix. VASP then calculated the cells in r²SCAN+rVV10 at one k-point, without spin. A cell counts as relaxed if no force is over 0.15 eV/Å. A learned potential proposes how the ions follow a strain or a field, and directions in which it slides are pinned. That can leave one cell's modulus a fifth too high. The moduli are Voigt's averages, an upper bound. Neighbours are counted within 1.32 times the cation's usual distance to its three nearest anions, and their means are over the cations. The mean bond length averages each kind of bond's median. The formation energy is from the elements' crystals and molecules, whose runs had their own cutoff and k-meshes, with no correction. The electrons' responses are plain r²SCAN's. The spectrum is of independent electrons on a finer mesh, with the empty bands raised by HSE06's shift. Tauc's line is fitted where α is 30,000 to 200,000 per cm, and no gap is given where it ends well below the cells' lowest transitions. The index is at 633 nm, from ε∞ in a finite field, with that spectrum's dispersion.", "check_against_measurements": {"summary": "Against measurements on dense films and bulk glasses of oxides and oxynitrides, this method's mean error, and its root-mean-square error in a change, were: density 1% low and 5% (45 cases); Young's modulus 18% low and 21% (29 cases); index 1% high and 3% (34 cases); dielectric constant κ 3% low and 37% (76 cases); Tauc gap 13% low and 23% (31 cases, and 1 with no value). Over amorphous materials of all sorts, they were 1% high and 2% for 50 bond lengths, and 1% high and 13% for 53 coordination numbers. No formation energy or thermal conductivity was compared.", "properties": {"density": {"bar": "met", "least_change_taken_as_resolved": "12%"}, "Young's modulus": {"bar": "missed, with an error in a change of 21% (23% among films), against a bar of 11% and 64% for predicting no change", "least_change_taken_as_resolved": "26%"}, "refractive index": {"bar": "missed, with an error in a change of 4.1% among films, against a bar of 3.5% and 19% for predicting no change", "least_change_taken_as_resolved": "7%"}, "dielectric constant κ": {"bar": "missed, with an error in a change of 37% (45% among films), against a bar of 15% and 90% for predicting no change", "least_change_taken_as_resolved": "57%"}, "Tauc gap": {"bar": "missed, with an error in a change of 23%, against a bar of 9% and 39% for predicting no change", "least_change_taken_as_resolved": "26%"}, "mean bond length": {"bar": "missed, with an error in a change of 2.7% among films, against a bar of 2% and 22% for predicting no change", "least_change_taken_as_resolved": "4%"}, "mean coordination number": {"bar": "missed, with an error in a change of 13% (15% among films), against a bar of 10% and 69% for predicting no change", "least_change_taken_as_resolved": "17%"}}}, "density_g_per_cm3": {"mean": 2.208, "standard_error": 0.037, "cells": 6}, "youngs_modulus_gpa": {"mean": 46.002, "standard_error": 3.549, "cells": 6}, "refractive_index": {"mean": 1.529, "standard_error": 0.009, "cells": 4}, "static_dielectric_constant": {"mean": 4.778, "standard_error": 0.081, "cells": 4}, "tauc_gap_ev": {"mean": 7.147, "standard_error": 0.134, "cells": 4}, "mean_coordination": {"mean": 3.467, "standard_error": 0.018, "cells": 6}, "mean_bond_length_angstrom": {"mean": 1.537, "standard_error": 0.004, "cells": 6}, "formation_energy_ev_per_atom": {"mean": -2.706, "standard_error": 0.003, "cells": 6}, "reuss_lower_bound_on_youngs_modulus_gpa": 27.854, "neighbours": {"Al": {"O": {"number": 4.419, "median_distance_angstrom": 1.795}}, "B": {"O": {"number": 3.042, "median_distance_angstrom": 1.37}}, "O": {"Al": {"number": 0.908, "median_distance_angstrom": 1.795}, "B": {"number": 1.403, "median_distance_angstrom": 1.37}}}, "spectrum": {"note": "Near and below the gap it includes the defect states that so fast a quench leaves.", "photon_energy_ev": [6.1, 6.6, 7.1, 7.6, 8.1, 8.6, 9.1, 9.6, 10.1], "epsilon_2": [0.0, 0.005, 0.022, 0.095, 0.245, 0.542, 0.922, 1.582, 2.078]}, "notes_on_the_results": {"remarks": ["HSE06's highest filled and lowest empty levels at Γ, which may be a defect's, lie 6.61, 6.51, 6.22, 6.03 eV apart in the cells. It puts the six levels on each side of the gap 1.15 eV further apart, on average, than r²SCAN does.", "Tauc's line is fitted to the cells' mean r²SCAN spectrum of independent electrons, raised by that much, where α is 30,000 to 200,000 cm⁻¹. α first reaches 10,000 cm⁻¹ at 7.30 eV and 100,000 cm⁻¹ at 8.50 eV.", "The cells' own indices are 1.507, 1.546, 1.542, 1.522, and those cells' mean density is 2.224 g/cm³."]}, "run_times": ["melt and quench on the learned potential PET-MAD-S 1.6 (with VASP's single points, to correct its pressure), 6 runs (100 atoms): 6,078 to 7,622 s each on 4 vCPUs (AMD EPYC).", "r²SCAN+rVV10 relaxation in VASP, 6 runs (100 atoms): 202 to 413 s each on 16 vCPUs (AMD EPYC, Intel Xeon).", "r²SCAN response to a field in VASP, 4 runs (100 atoms): 561 to 1,023 s each on 16 vCPUs (AMD EPYC, Intel Xeon).", "r²SCAN response to a field in VASP (again, by damped steps, as the Born charges had missed their sum rule) (100 atoms): 1,677 s on 16 vCPUs (AMD EPYC).", "r²SCAN+rVV10 force constants in VASP, 4 runs (100 atoms): 340 to 597 s each on 16 vCPUs (AMD EPYC, Intel Xeon).", "r²SCAN+rVV10 elastic constants in VASP, 6 runs (100 atoms): 525 to 1,451 s each on 16 vCPUs (AMD EPYC, Intel Xeon).", "HSE06 levels in VASP, 4 runs (100 atoms): 97 to 158 s each on 16 vCPUs (AMD EPYC).", "r²SCAN optical spectrum in VASP, 4 runs (100 atoms): 298 to 844 s each on 16 vCPUs (AMD EPYC, Intel Xeon)."]}